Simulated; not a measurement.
{"formula": "HgZn3Se4", "space_group": "Pmn2_1", "property": "Pockels effect", "method": {"name": "r²SCAN perturbation theory for χ⁽²⁾, the Raman tensors and the Born charges, and r²SCAN+rVV10 finite displacements for the vibrations at Γ, in a clamped cell at 0 K and at low optical frequency", "program": "The DFT code, with our own scripts for combining those by Veithen, Gonze and Ghosez's formula", "known_error": "In our tests on three crystals whose gaps in r²SCAN are under 1.5 eV, CdSe's r was 0.9 times the measured one, GaAs's 1.4 times, and CuCl's had the wrong sign."}, "notes": ["r is in Voigt's notation, with x, y and z along a, b and c. Symmetry gives the entries that aren't listed, and all change sign in the inverted crystal.", "Each largest value is over all polarisations of the light and directions of the field. The field's sense, which isn't given, is the one that makes r positive, and its parts' signs follow that.", "A field E changes the refractive index n by −n³rE/2.", "The tests that give the known error had no compound of Hg.", "The values leave out spin–orbit coupling.", "The remaining notes are on the crystal's structure and ground state.", "Without spin–orbit coupling, a narrow gap in r²SCAN+rVV10 of a compound of Sb, Te, Hg or Tl can be too wide as well as too narrow."], "structure": {"cell": {"a": 8.127, "b": 7.031, "c": 6.69}, "sites": [["Hg", "2a", 0, 0.1651, 0], ["Zn", "2a", 0, 0.8261, 0.4948], ["Zn", "4b", 0.2495, 0.3357, 0.4927], ["Se", "2a", 0, 0.161, 0.3953], ["Se", "2a", 0, 0.8109, 0.86], ["Se", "4b", 0.2364, 0.6579, 0.3583]], "relaxed_in": "r²SCAN+rVV10", "starting_structure": "a calculated one from the Alexandria database"}, "values": {"largest_r_pm_per_V": 4.83, "largest_n3r_pm_per_V": 94.9, "largest_n3r_over_the_permittivity_along_the_field_pm_per_V": 8.11, "of_the_largest_r": {"light_polarised": "along c", "field": "along c", "electrons_part_pm_per_V": 3.4, "ions_part_pm_per_V": 1.43, "clamped_permittivity_along_the_field": 11.7, "vibrations_that_give_most": [{"frequency_cm-1": 51, "part_pm_per_V": 1.14, "kinetic_energy": "53% on Hg, 24% on Zn and 23% on Se"}, {"frequency_cm-1": 222, "part_pm_per_V": 0.2, "kinetic_energy": "62% on Se and 37% on Zn"}]}, "r_pm_per_V": {"r33": -4.83, "r13": 2.6, "r51": 2.36, "r23": 2.2, "r42": 2.11}, "electrons_parts_pm_per_V": {"r33": -3.4, "r13": 1.58, "r51": 1.56, "r23": 1.44, "r42": 1.4}, "ions_parts_pm_per_V": {"r33": -1.43, "r13": 1.02, "r51": 0.81, "r23": 0.76, "r42": 0.71}, "refractive_indices_for_light_polarised": {"along a": 2.676, "along b": 2.658, "along c": 2.698}}, "ground_state": {"method": "r²SCAN+rVV10", "program": "dft", "energy_above_hull_meV_per_atom": 15, "magnetic_order": "none"}, "notes_on_the_results": {"notes": ["The electrons' response keeps r²SCAN's own gap, which is about 1.2 eV on its k-mesh, though a mesh can miss the band edges. The cell is clamped, as above its acoustic resonances, so the part that a piezoelectric strain adds is left out.", "The product n³r is largest for about the same light and field as r.", "The ratio of n³r to the clamped permittivity along the field is largest for about the same light and field as r."]}, "run_times": {"this_property": ["r²SCAN DFPT Raman tensors and χ⁽²⁾ with their ground state (16 atoms, 48 k-points, 448-point k-mesh for the density and further k-points of its own for the field's response): 16 min on 16 vCPUs (AMD EPYC).", "r²SCAN+rVV10 finite-difference Γ-point phonons with their ground state (16 atoms, 72 k-points): 5.4 min on 16 vCPUs (AMD EPYC).", "r²SCAN DFPT permittivity and Born charges with their ground state (16 atoms, 72 k-points, 294-point k-mesh for the density and further k-points of its own for the field's response): 3.8 min on 16 vCPUs (AMD EPYC).", "Together these used 6.8 vCPU-hours."]}}